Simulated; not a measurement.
{"formula": "Tl", "space_group": "P6_3/mmc", "property": "sound speeds, the Debye temperature, and rough estimates of the thermal conductivity", "method": {"name": "Christoffel's equation for sound, starting from the crystal as relaxed in LDA", "program": "dft", "run_in": "LDA", "by_quantity": ["Debye temperature, longitudinal speed of sound, transverse speed of sound: LDA, from the elastic constants"], "in_general": "The elastic constants, from strained cells in the ground state's own method, give the speeds and the Debye temperature. Cahill's model gives the conductivity of a glass, and Slack's formula a rough one for the crystal, with no scattering calculated and the anharmonicity guessed from Poisson's ratio. In our test on 51 measured crystals, with r²SCAN's elastic constants, Slack's was typically off by a factor of 2.6, either way. The ground state's own program gives the stresses. Our own scripts fit the elastic constants to them, and apply the published formulas."}, "structure": {"cell": {"a": 3.407, "c": 5.422}, "sites": [["Tl", "2c", "1/3", "2/3", 0.25]], "relaxed_in": "LDA", "starting_structure": "a measured one from the Crystallography Open Database"}, "values": {"longitudinal_sound_speed_of_a_polycrystal_in_km/s": 2.06, "shear_sound_speed_of_a_polycrystal_in_km/s": 0.74, "Debye_mean_of_the_sound_speeds_in_km/s": 0.81, "highest_sound_speed_in_any_direction_in_km/s": 2.32, "lowest_sound_speed_in_any_direction_in_km/s": 0.53, "acoustic_impedance_of_a_polycrystal_in_MRayl": 25.6, "Debye_temperature_from_the_elastic_constants_in_K": 81, "least_lattice_thermal_conductivity_at_300_K_by_Cahill's_model_in_W/(m_K)": 0.22, "lattice_thermal_conductivity_at_300_K_by_Slack's_formula_in_W/(m_K)": null}, "notes_on_the_results": {"notes": ["Sound, from the elastic constants by the DFT code's LDA: in a polycrystal 2.06 km/s lengthwise and 0.74 in shear, from a bulk modulus of 43.7 GPa, a shear modulus of 6.8 GPa and a density of 12.45 g/cm³. Its acoustic impedance is 25.6 MRayl.", "The three waves' speeds in km/s are 1.99, 0.87 and 0.53 along a; 2.32, 0.87 and 0.87 along c. Over all directions they range from 0.53 to 2.32.", "Debye temperature: 81 K, from a mean speed of 0.81 km/s, which is over the single crystal's directions and weights the slowest waves most.", "Cahill's model gives 0.22 W/(m K) at 300 K for the conductivity that its lattice would have as a glass, which is roughly the least that it could have.", "In LDA it is a metal, whose electrons carry and scatter heat, so Slack's estimate is left out."]}, "run_times": {"this_calculation": ["LDA relaxation in a fixed cell for the elastic constants, 2 runs (2 atoms, 8,640 k-points, 1 step): 4 s each on 4 vCPUs (AMD EPYC).", "LDA relaxation in a fixed cell for the elastic constants, 2 runs (2 atoms, 8,640 k-points): 12 s (3 steps) and 28 s (4 steps) on 16 vCPUs (AMD EPYC).", "Together these used 11 vCPU-minutes."]}}